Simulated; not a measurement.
{"formula": "KGaCl4", "space_group": "Pnna", "property": "orbital make-up of the electronic states", "method": {"name": "r²SCAN+rVV10, with Löwdin's projections of the states", "program": "our DFT code", "known_error": "In our tests on 61 crystals, our DFT code and VASP agreed within 0.05 eV on a centre and 1 point on a share nine times in ten, but another choice of orbitals often changes a share by 10 to 60% of itself, and typically moves a centre by 0.1 eV, or by 0.3 for an early metal's d and 0.7 for a metal's p."}, "notes": ["Our DFT code projects the states on free atoms' orbitals, made orthogonal by Löwdin's method, and our own script averages over energy, so counts and shares are approximate.", "A shell's centre is the mean energy of the middle 80% of its filled states, over all its element's atoms, and its marks are the means around their 10% and 90% points. Its count includes its share of the bonds, so a formally empty shell has one too.", "Energies are from the valence-band top, and states are counted down to −17 eV. A shell may have gaps between its marks, so its centre is a mean and needn't be a level. Weight in a distant band can pull a mark far out, and the centre too.", "The shares of the highest filled and the lowest empty state are means over any states that are degenerate with them. Those within 0.3 eV can differ, since a flatter band nearby can outweigh that state.", "The rest of the states lies in shells that aren't named, such as most elements' outer s, or in no orbital, as between the atoms. At the lowest empty state it is so large that the named shells are a poor description. Most metals' empty p shells aren't projected on, so their neighbours' counts and shares take in part of that weight.", "The remaining notes are on the crystal's structure and ground state.", "The gap of a halide in r²SCAN+rVV10 is typically 25 to 35% too narrow, by our tests."], "caution": "The crystal's structure or ground state is in some doubt; see the notes after the results.", "values": {"filled_shells": {"K 3p": {"electrons_per_atom": 6.0, "centre_eV": -10.93, "lower_mark_eV": -11.0, "upper_mark_eV": -10.9}, "Ga 4s": {"electrons_per_atom": 0.8, "centre_eV": -7.37, "lower_mark_eV": -14.2, "upper_mark_eV": -4.8}, "Ga 4p": {"electrons_per_atom": 1.5, "centre_eV": null, "lower_mark_eV": null, "upper_mark_eV": -2.0}, "Cl 3p": {"electrons_per_atom": 5.5, "centre_eV": -1.16, "lower_mark_eV": -3.1, "upper_mark_eV": -0.3}}, "shares_within_0.3_eV_of_the_valence_band_top_percent": {"Cl 3p": 99, "the rest": 1}, "shares_within_0.3_eV_of_the_conduction_band_bottom_percent": {"Ga 4s": 37, "Cl 3p": 26, "Ga 4p": 1, "the rest": 36}, "shares_of_the_highest_filled_state_percent": {"Cl 3p": 100}, "shares_of_the_lowest_empty_state_percent": {"Ga 4s": 35, "Cl 3p": 23, "the rest": 42}}, "structure": {"cell": {"a": 7.262, "b": 9.621, "c": 9.531}, "sites": [["K", "4d", 0.1804, 0.25, 0.25], ["Ga", "4c", 0.25, 0, 0.6832], ["Cl", "8e", 0.0121, 0.0454, 0.8164], ["Cl", "8e", 0.1663, 0.6768, 0.9459]], "relaxed_in": "r²SCAN+rVV10", "starting_structure": "a measured one from the Crystallography Open Database"}, "ground_state": {"method": "r²SCAN+rVV10", "program": "our DFT code", "energy_above_hull_meV_per_atom": 0, "magnetic_order": "none"}, "notes_on_the_results": {"notes": ["Part of Ga 4p lies far down, among the s bands, which pull its lower mark down to −14.3 eV, and can pull its centre too, which comes out at −6.56 eV, so neither is given as a value.", "The highest energy at which K 3p holds most of the states is −10.86 eV, and the next band begins 5.80 eV above that.", "The remaining notes are on the crystal's structure and ground state.", "Its volume ends 5% smaller than in the measured structure from which it began, which is beyond the usual error.", "The crystal's relaxation began in space group P2_1/c with 24 atoms in the primitive cell, and ended within 0.03 Å of the higher symmetry of space group Pnna."]}, "run_times": {"this_property": ["Our DFT code, r²SCAN+rVV10 single point with density of states (24 atoms, 36 k-points, 288-point k-mesh for the density of states): 69 s on 16 vCPUs (AMD EPYC)."]}}